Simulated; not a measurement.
{"formula": "Sr3LaMnCrO8", "space_group": "Amm2", "property": "dielectric response", "method": {"name": "r²SCAN+U (U = 1.7 eV on Mn and 1 eV on Cr) finite displacements for the vibrations and the Born charges, by forces and Berry phases, and HSE06 perturbation theory for the electronic permittivity, at 0 K, in its magnetic order", "program": "dft", "known_error": "In our tests of this method on magnetic insulators in which HSE06 gave a value, most of them with a U, the electronic permittivity was typically 5% from the measured one (12 crystals, whose mean errors reached 10%), and the static one typically 7% (15, many measured at room temperature, whose mean errors reached 21%)."}, "notes": ["Perturbation theory here doesn't take r²SCAN with spin, so the electronic permittivity is HSE06's, on the same structure.", "The indices and the reflectance, at normal incidence, hold well below the gap and above the vibrations, and the polarisability is by Clausius and Mossotti's relation. A single permittivity is a mean over directions, and the single index and the reflectance follow from the mean electronic permittivity. The principal indices are listed lowest first, and the birefringence is their spread.", "Tensors have x along a and y in the plane of a and b, and a Born tensor is that of the atom at its site's listed position, with a row for each direction of the field. An element's sites are numbered in the structure's order.", "The listed frequencies are harmonic, at Γ and transverse, with each degenerate set given once. Stability away from Γ wasn't calculated.", "The static permittivity is for a cell that keeps its shape, so it leaves out any part from a piezoelectric strain.", "The remaining notes are on the crystal's structure and ground state.", "In our tests on oxides, the gap in r²SCAN with a U missed measured ones by 0.5 eV on average, and was about as often too wide as too narrow.", "r²SCAN+U can choose the wrong magnetic order, or give one to a crystal that really has none."], "caution": "Some of these results are doubtful; see the notes after them.", "structure": {"cell": {"a": 5.405, "b": 5.415, "c": 12.484}, "sites": [["Sr", "2a", 0, 0, 0], ["Sr", "2a", 0, 0, 0.2856], ["Sr", "2b", 0.5, 0, 0.4975], ["La", "2b", 0.5, 0, 0.7831], ["Mn", "2a", 0, 0, 0.6396], ["Cr", "2b", 0.5, 0, 0.1398], ["O", "2a", 0, 0, 0.4859], ["O", "2a", 0, 0, 0.8005], ["O", "2b", 0.5, 0, 0.3014], ["O", "2b", 0.5, 0, 0.9735], ["O", "8f", 0.2476, 0.2423, 0.6437]], "relaxed_in": "r²SCAN+U (U = 1.7 eV on Mn and 1 eV on Cr)", "starting_structure": "a calculated one from the Materials Project"}, "values": {"static_permittivity": 19.5, "electronic_permittivity": 4.56, "ionic_permittivity": 14.9, "refractive_index": 2.13, "principal_refractive_indices": [2.125, 2.138, 2.141], "birefringence": 0.016, "reflectance_below_the_gap": 0.131, "electronic_polarisability_Å3_per_formula_unit": 23.7, "static_permittivity_tensor": [[20.9, 0, 0], [0, 22.4, 0], [0, 0, 15.1]], "electronic_permittivity_tensor": [[4.58, 0, 0], [0, 4.52, 0], [0, 0, 4.57]], "born_charges_e": [{"site": "Sr1", "mean": 2.55, "tensor": [[2.35, 0, 0], [0, 2.56, 0], [0, 0, 2.75]]}, {"site": "Sr2", "mean": 2.52, "tensor": [[2.35, 0, 0], [0, 2.54, 0], [0, 0, 2.66]]}, {"site": "Sr3", "mean": 2.47, "tensor": [[2.45, 0, 0], [0, 2.25, 0], [0, 0, 2.71]]}, {"site": "La", "mean": 4.11, "tensor": [[4.11, 0, 0], [0, 3.76, 0], [0, 0, 4.45]]}, {"site": "Mn", "mean": 4.69, "tensor": [[5.49, 0, 0], [0, 4.94, 0], [0, 0, 3.63]]}, {"site": "Cr", "mean": 3.85, "tensor": [[4.02, 0, 0], [0, 4.3, 0], [0, 0, 3.22]]}, {"site": "O1", "mean": -2.29, "tensor": [[-1.75, 0, 0], [0, -1.69, 0], [0, 0, -3.42]]}, {"site": "O2", "mean": -2.45, "tensor": [[-2.44, 0, 0], [0, -1.72, 0], [0, 0, -3.19]]}, {"site": "O3", "mean": -2.49, "tensor": [[-1.86, 0, 0], [0, -2.59, 0], [0, 0, -3.01]]}, {"site": "O4", "mean": -2.54, "tensor": [[-1.8, 0, 0], [0, -1.84, 0], [0, 0, -3.97]]}, {"site": "O5", "mean": -2.6, "tensor": [[-3.23, -1.34, -0.15], [-1.34, -3.13, 0.09], [-0.1, 0.12, -1.46]]}], "infrared_active_frequencies_cm-1": [93, 100, 129, 133, 137, 145, 152, 164, 171, 174, 177, 218, 220, 222, 242, 272, 275, 293, 296, 297, 297, 368, 376, 376, 393, 401, 426, 448, 448, 453, 480, 499, 529, 591, 592, 790], "permittivity_that_each_adds": [1.68, 1.11, 0.03, 0.18, 0.08, 0.0, 0.19, 0.31, 2.29, 0.02, 1.92, 0.29, 0.86, 0.0, 0.03, 0.0, 0.0, 0.08, 0.03, 0.14, 0.09, 1.98, 1.11, 0.93, 0.03, 0.0, 0.04, 0.05, 0.08, 0.04, 0.12, 0.01, 0.01, 0.58, 0.58, 0.0], "other_optical_frequencies_cm-1": [165, 330, 645], "highest_polar_longitudinal_frequency_cm-1": 790}, "ground_state": {"method": "r²SCAN+U", "program": "dft", "energy_above_hull_meV_per_atom": 0, "magnetic_order": "ferrimagnetic"}, "notes_on_the_results": {"notes": ["Of the 14.9 that the ions add to the mean permittivity, 2.29 comes from the vibration at 171 cm⁻¹ (kinetic energy 48% Sr, 33% O and 11% Cr), 1.98 from that at 368 cm⁻¹ (64% O and 28% Mn) and 1.92 from that at 177 cm⁻¹ (49% O, 23% Sr, 11% Cr and 10% Mn). The lowest vibration that adds 0.1 or more is at 93 cm⁻¹ (62% La, 24% O and 12% Sr), and adds 1.68. The polar vibrations' mean frequency, weighted by what each adds and taken over inverse squares, is 166 cm⁻¹.", "The lowest optical vibration's kinetic energy is 62% La, 24% O and 12% Sr, and the highest one's 100% O.", "Where the gap without exact exchange is narrow or closed, as it is here, HSE06's electronic permittivity can be far off.", "For comparison, the crystal was relaxed again and calculated wholly in PBEsol, with a U of 2.8 eV on Cr and 3.9 eV on Mn. Its volume there is 1.7% smaller. Its gap on the k-mesh is then 1.06 eV. That gives a mean electronic permittivity of 5.45 and a static one of 21.7, with the lowest vibration at 83 cm⁻¹. That relaxation, and any run in PBEsol with phonons or Berry phases, count in this record's times, but not in its values."]}, "run_times": {"this_property": ["r²SCAN+U finite-difference Γ-point phonons with their ground state (14 atoms, 96 k-points, spin-polarised): 4.8 min on 16 vCPUs (AMD EPYC).", "r²SCAN+U single point with Berry-phase polarisation, 37 runs (14 atoms, 6×6×6 k-mesh, spin-polarised): 12 to 37 s each on 16 vCPUs (AMD EPYC), summing to 14 min.", "HSE06 single point (14 atoms, 36 k-points, spin-polarised): 43 s on 16 vCPUs (AMD EPYC).", "HSE06 DFPT permittivity and Born charges with their ground state (14 atoms, 36 k-points, further k-points of its own for the field's response, spin-polarised): 2.8 min on 32 vCPUs (AMD EPYC).", "PBEsol+U single point, 2 runs (14 atoms, spin-polarised): 19 s (75 k-points) and 36 s (200 k-points) on 4 vCPUs (AMD EPYC).", "PBEsol+U relaxation (14 atoms, 75 k-points, spin-polarised, 6 steps): 12 s on 16 vCPUs (AMD EPYC).", "PBEsol+U single point with band energies (14 atoms, 200 k-points, bands at 64 k-points, spin-polarised): 21 s on 16 vCPUs (AMD EPYC).", "PBEsol+U single point with band energies (14 atoms, 200 k-points, bands at 9 k-points, spin-polarised): 32 s on 4 vCPUs (AMD EPYC).", "PBEsol+U DFPT Γ-point phonons, permittivity and Born charges with their ground state (14 atoms, 96 k-points, further k-points of its own for the field's response, spin-polarised): 91 s on 16 vCPUs (AMD EPYC).", "Together these used 7.5 vCPU-hours."]}}